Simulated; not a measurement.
{"formula": "PbZr3O4F6", "space_group": "Fm-3m", "property": "Seebeck coefficient against doping and temperature", "of": {"carriers": "holes"}, "method": {"name": "Boltzmann equation at a constant relaxation time, on HSE06's bands with spin–orbit coupling, as our own script fitted them to its levels and r²SCAN's", "program": "The DFT code and BoltzTraP2 26.3.1", "known_error": "In our only tests with gaps over 1 eV in r²SCAN, on three oxides and TiCoSb, whose gaps reach 2.2 eV, it fell short of all 14 measured coefficients, typically by a third."}, "notes": ["BoltzTraP2 interpolated the bands from 58 k-points that symmetry leaves distinct, and misses further points near the edges by about 1 meV.", "Each mass is that of one parabolic band with as many holes and the same conductivity or Seebeck coefficient.", "While one sign of carrier conducts, the coefficient depends on how the relaxation time changes with energy, and not on its length. The second set of values has scattering in proportion to the density of states, which in doped crystals missed measurements by more, nearly always falling short, and sometimes had the wrong sign.", "The highest power factor is sought among the dopings of 10¹⁷ to 10²¹ per cm³ that give the coefficient the carriers' own sign, and leave the Fermi level within 0.5 eV of the gap.", "Doping only moves the Fermi level in the static crystal's bands, which is crude at 10²¹ per cm³. Phonon drag and polarons are left out, and whether the crystal can be so doped or so heated isn't calculated.", "The remaining notes are on the crystal's structure and ground state.", "The gap in r²SCAN is typically 20 to 30% too narrow, by our tests.", "With spin–orbit coupling a gap in r²SCAN is usually too narrow, so it needn't be nearer the real one than the gap without."], "structure": {"cell": {"a": 10.947}, "sites": [["Pb", "8c", 0.25, 0.25, 0.25], ["Zr", "24e", 0.2769, 0, 0], ["O", "32f", 0.3841, 0.3841, 0.3841], ["F", "48h", 0, 0.164, 0.164]], "relaxed_in": "r²SCAN", "starting_structure": "a calculated one from the Materials Project"}, "values": {"net_doping_per_cm3": [1e+18, 1e+19, 1e+20, 1e+21], "seebeck_coefficient_microvolt_per_K": {"300 K": [466, 271, 99, 25], "600 K": [552, 355, 169, 50], "900 K": [606, 409, 218, 74]}, "seebeck_coefficient_with_scattering_by_density_of_states_microvolt_per_K": {"300 K": [421, 229, 67, 11], "600 K": [505, 308, 126, 25], "900 K": [555, 358, 170, 39]}, "conductivity_over_relaxation_time_1e18_per_ohm_m_s": {"300 K": [0.035, 0.35, 3.5, 30], "600 K": [0.034, 0.34, 3.4, 30], "900 K": [0.033, 0.33, 3.2, 29]}, "fermi_level_below_the_valence_band_top_eV": {"300 K": [-0.07, -0.01, 0.09, 0.42], "600 K": [-0.2, -0.08, 0.07, 0.41], "900 K": [-0.35, -0.17, 0.03, 0.4]}, "conductivity_mass_in_electron_masses": {"300 K": [0.8, 0.8, 0.81, 0.94], "600 K": [0.82, 0.82, 0.84, 0.95], "900 K": [0.85, 0.85, 0.87, 0.97]}, "seebeck_mass_in_electron_masses": {"300 K": [0.81, 0.8, 0.76, 0.82], "600 K": [0.79, 0.79, 0.79, 0.85], "900 K": [0.8, 0.8, 0.81, 0.85]}, "highest_power_factor_over_relaxation_time_1e10_W_per_m_K2_s": {"300 K": 3.7, "600 K": 10, "900 K": 19}, "doping_at_that_power_factor_per_cm3": {"300 K": 5e+19, "600 K": 2e+20, "900 K": 4e+20}, "seebeck_coefficient_at_that_power_factor_microvolt_per_K": {"300 K": 141, "600 K": 124, "900 K": 130}, "gap_of_these_bands_eV": 3.83}, "ground_state": {"method": "r²SCAN", "program": "dft", "energy_above_hull_meV_per_atom": 0, "magnetic_order": "none"}, "notes_on_the_results": {"notes": ["The bands are r²SCAN's, corrected by a fit to HSE06's own levels at 33 k-points. Near the edges the fit misses a point that is left out of it by about 1 meV, on average.", "The bands have a gap of 3.83 eV, against a gap of 3.06 eV in r²SCAN with spin–orbit coupling.", "Within 0.3 eV of their top, the valence bands have maxima at Γ (one valley)."]}, "run_times": {"this_property": ["r²SCAN+SOC single point with band energies, 6 runs (28 atoms, 3×3×3 k-mesh): from 20 s (bands at 3 k-points) to 55 s (bands at 34 k-points) on 16 vCPUs, summing to 2.8 min.", "Gaussian-process model of a hybrid's correction to the bands, 3 runs: 1 to 2 s each on 4 vCPUs (AMD EPYC), summing to 4 s.", "HSE06+SOC single point with band energies, 5 runs (28 atoms, 16 k-points, bands at 6 k-points, light settings): 1.9 to 2.6 min each on 32 vCPUs (Intel Xeon), summing to 11 min.", "BoltzTraP2, band interpolation and Boltzmann transport (28 atoms, 8 bands, 58 irreducible k-points): 4 s on 4 vCPUs (AMD EPYC).", "BoltzTraP2, band interpolation and search for valleys (28 atoms, 8 bands, 58 irreducible k-points): 2 s on 4 vCPUs (AMD EPYC).", "Together these used 6.5 vCPU-hours."]}}